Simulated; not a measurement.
{"formula": "MgCdSeS", "space_group": "P3m1", "property": "refractive index and optical absorption", "method": {"name": "r²SCAN+rVV10 by independent particles, moved to HSE06's gap, without excitons, local fields, phonons or spin–orbit coupling", "program": "dft", "known_error": "In our tests on 54 crystals with direct gaps over 1.2 eV, it missed the refractive index measured below the gap by 3% on average, while Abbe numbers were about a quarter too high, and absorption near the edge was often only half the measured."}, "notes": ["The onsets share the error of HSE06's gap. In our tests on 150 semiconductors to which it gave 1 to 4 eV, HSE06 missed the measured gap by 0.3 eV on average, and was up to about 1 eV too narrow in ionic ones.", "The remaining notes are on the crystal's structure and ground state.", "The gap in r²SCAN+rVV10 is typically 20 to 30% too narrow, by our tests."], "structure": {"cell": {"a": 4.176, "c": 6.747}, "sites": [["Mg", "1a", 0, 0, 0], ["Cd", "1b", "1/3", "2/3", 0.4843], ["Se", "1b", "1/3", "2/3", 0.876], ["S", "1a", 0, 0, 0.3619]], "relaxed_in": "r²SCAN+rVV10", "starting_structure": "a calculated one from the Open Quantum Materials Database"}, "values": {"refractive_index_at_long_wavelengths": 2.18, "electronic_permittivity": 4.76, "refractive_index_at_589_nm": 2.29, "refractive_index_at_589_nm_by_polarisation": {"across c": 2.28, "along c": 2.31}, "birefringence_at_long_wavelengths": 0.026, "birefringence_at_589_nm": 0.029, "abbe_number": 12, "onset_of_direct_absorption_at_1_per_μm_eV": 2.8, "onset_above_band_gap_eV": 0.03, "onset_of_direct_absorption_at_10_per_μm_eV": 3.97, "direct_absorption_at_589_nm_per_μm": 0, "efficiency_of_an_ideal_solar_cell_0.5_μm_thick_by_direct_absorption_percent": 6.9}, "ground_state": {"method": "r²SCAN+rVV10", "program": "dft", "energy_above_hull_meV_per_atom": 79, "magnetic_order": "none"}, "notes_on_the_results": {"notes": ["Every transition is moved up by 0.55 eV, which makes the least direct gap 2.77 eV, as in HSE06. That is also its band gap.", "The transition across r²SCAN+rVV10's least direct gap, at Γ, is allowed: its Kane energy 2|p|²/m is 5.98 eV, as a mean over polarisations (9.0 across c and 0.00 along c). That is summed over the 2 transitions within about 0.03 eV of the lowest. Another strong transition lies only 0.06 eV higher, and isn't counted.", "The polarisations' onsets lie close together: their spread, from where one reaches 1 per μm to where all do, is 0.05 eV.", "Up to 10 eV, the mean ε₂, smoothed, has peaks of 7.2 at 5.8 eV, 8.0 at 7.2 eV, 8.0 at 8.0 eV and 7.5 at 8.5 eV.", "Sunlight (AM1.5G) offers 3.3 mA/cm² above the band gap of 2.77 eV, of which a film 500 nm thick on a mirror, with no reflection at its front, absorbs 3.0. With only the radiative loss of a perfect absorber with that gap, a film's efficiency would be 6.9%.", "Spin–orbit coupling, which is left out, narrows the band gap by 0.06 eV, and may move the onsets by as much. The Abbe number would be lower, with the edge so near to blue light."]}, "run_times": {"this_property": ["HSE06 single point with band energies (4 atoms, 144 k-points, bands at 1 k-point): 22 s on 16 vCPUs (AMD EPYC).", "r²SCAN+rVV10 single point with independent-particle optics, 2 runs (4 atoms, 240 k-points): 13 s (1 k-point for the optics, 8 empty bands) and 1.7 min (20 empty bands) on 4 vCPUs (AMD EPYC).", "Together these used 14 vCPU-minutes."]}}